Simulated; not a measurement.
{"series": "RhCl(CO)2* → RhCl(CO)* + CO*, on the clean faces of conductors", "what_changes": "the face", "about": "These values are gathered from the members' own records, and the series may have further members that aren't given here. A pair of members is compared in the methods that have both. The methods disagree on it if two put it in opposite orders, each by more than any stated margin, and it's otherwise too close to tell if one is within that margin. Signs are counted likewise. A percentage is null where the mean size is within the margin. Agreement between methods doesn't show that they're right.", "quantities": [{"quantity": "the reaction's energy, in eV", "methods_and_checks": ["Plane-wave PAW DFT. rev-vdW-DF2 made the structures and vibrations, from starts that learned potentials proposed, and r²SCAN+rVV10, optB88-vdW and RPBE are single points on those structures. optB88-vdW is close kin to rev-vdW-DF2, so their agreement shows little, and RPBE has no dispersion, so it binds large fragments too weakly. A star marks what is adsorbed. Each fragment is alone in its cell on a clean face, where a film that grows is crowded and rough. Energies are electronic, with no zero-point energy unless they say so. Against 9 binding energies of H, O and small molecules on Ru, Rh and Ir, derived from measurements, the mean absolute error was 0.33 eV (29% of the mean size) in rev-vdW-DF2, 0.49 (43%) in r²SCAN+rVV10, 0.33 (29%) in optB88-vdW and 0.29 (25%) in RPBE. In rev-vdW-DF2, all of them were too strong. RPBE's error is mostly that of NH₃ and two alkanes, which it binds too weakly or not at all. In rev-vdW-DF2, 7 differences between them of over 0.2 eV (0.61 on average) were 25% off, and 100% had the right sign. So rev-vdW-DF2 missed our pass mark (0.2 eV and 25%, with differences under 50% off and 85% right in sign). Trends between faces are barely tested. No measured case had a halogen, a precursor or a large ligand, or was on Mo or a compound. In all 26 whole reactions that were checked against tabulated enthalpies (of metal halides, carbonyls and RuO₄), all four methods put the way from the gaseous precursor to the film too far uphill, by a mean 1.6 to 1.9 eV a molecule (47% to 57% of the mean size). Their spread doesn't show this error, and how it's shared among the steps is unknown."], "members": [{"member": "MnP-type RhSi(011)", "rev-vdW-DF2": 0.12, "r²SCAN+rVV10": 0.22, "optB88-vdW": 0.07, "RPBE": 0.08}, {"member": "Rh(100)", "rev-vdW-DF2": -0.35, "r²SCAN+rVV10": -0.36, "optB88-vdW": -0.35, "RPBE": -0.4}, {"member": "Rh(111)", "rev-vdW-DF2": -0.39, "r²SCAN+rVV10": -0.37, "optB88-vdW": -0.37, "RPBE": -0.46}, {"member": "Rh(211)", "rev-vdW-DF2": -0.51, "r²SCAN+rVV10": -0.55, "optB88-vdW": -0.5, "RPBE": -0.61}, {"member": "RhAl(110)", "rev-vdW-DF2": -0.68, "r²SCAN+rVV10": -0.71, "optB88-vdW": -0.7, "RPBE": -0.82}], "agreement": {"margin": 0.05, "all methods but RPBE": {"on_each_member's_sign": {"agree": 5, "disagree": 0}, "on_each_pair's_order": {"agree": 9, "disagree": 0, "too_close_to_tell": 1}}, "all methods": {"on_each_member's_sign": {"agree": 5, "disagree": 0}, "on_each_pair's_order": {"agree": 9, "disagree": 0, "too_close_to_tell": 1}}, "r²SCAN+rVV10 against rev-vdW-DF2": {"on_each_member's_sign": {"agree": 5, "disagree": 0}, "on_each_pair's_order": {"agree": 9, "disagree": 0, "too_close_to_tell": 1}, "mean_difference": 0.008, "mean_absolute_difference_as_percent_of_the_mean_size": 9.8, "mean_absolute_difference_in_changes_between_members_as_percent_of_their_mean_size": 18.8}, "optB88-vdW against rev-vdW-DF2": {"on_each_member's_sign": {"agree": 5, "disagree": 0}, "on_each_pair's_order": {"agree": 9, "disagree": 0, "too_close_to_tell": 1}, "mean_difference": -0.008, "mean_absolute_difference_as_percent_of_the_mean_size": 4.9, "mean_absolute_difference_in_changes_between_members_as_percent_of_their_mean_size": 9.7}, "RPBE against rev-vdW-DF2": {"on_each_member's_sign": {"agree": 5, "disagree": 0}, "on_each_pair's_order": {"agree": 9, "disagree": 0, "too_close_to_tell": 1}, "mean_difference": -0.08, "mean_absolute_difference_as_percent_of_the_mean_size": 19.5, "mean_absolute_difference_in_changes_between_members_as_percent_of_their_mean_size": 14.2}}}, {"quantity": "the barrier, as the rise from the reactants to the highest of them, the top and the products, in eV", "methods_and_checks": ["Plane-wave PAW DFT. rev-vdW-DF2 made the structures and vibrations, from starts that learned potentials proposed, and r²SCAN+rVV10, optB88-vdW and RPBE are single points on those structures. optB88-vdW is close kin to rev-vdW-DF2, so their agreement shows little, and RPBE has no dispersion, so it binds large fragments too weakly. A star marks what is adsorbed. Each fragment is alone in its cell on a clean face, where a film that grows is crowded and rough. Energies are electronic, with no zero-point energy unless they say so. Against 15 barriers of small molecules on Ru, Rh, Ir and NiAl, derived from measurements (three are those of functionals that match molecular beams, one of them RPBE), the mean absolute error was 0.41 eV (46% of the mean size) in rev-vdW-DF2, 0.50 (55%) in r²SCAN+rVV10, 0.35 (39%) in optB88-vdW and 0.16 (18%) in RPBE. On average rev-vdW-DF2 put the 7 from the gas 0.56 eV (77%) too low, the 5 splittings on the surface 0.29 eV (31%) too low and the 3 recombinations 0.28 eV (22%) too high. In rev-vdW-DF2, 29 differences between them of over 0.2 eV (0.87 on average) were 58% off, and 86% had the right sign. So rev-vdW-DF2 missed our pass mark (0.2 eV and 25%, with differences under 50% off and 85% right in sign). RPBE met it. Trends between faces are barely tested. No measured case had a halogen, a precursor or a large ligand, or was on Mo or a silicide. In all 26 whole reactions that were checked against tabulated enthalpies (of metal halides, carbonyls and RuO₄), all four methods put the way from the gaseous precursor to the film too far uphill, by a mean 1.6 to 1.9 eV a molecule (47% to 57% of the mean size). Their spread doesn't show this error, and how it's shared among the steps is unknown."], "members": [{"member": "MnP-type RhSi(011)", "note": "On PET-MAD the molecule broke as it landed in 30 of 112 tries, so it probably also has a faster way to split than this one.", "rev-vdW-DF2": 0.51, "r²SCAN+rVV10": 0.55, "optB88-vdW": 0.41, "RPBE": 0.13}, {"member": "Rh(100)", "note": "On PET-MAD the molecule broke as it landed in 25 of 112 tries, so it probably also has a faster way to split than this one.", "rev-vdW-DF2": 0.05, "r²SCAN+rVV10": 0.04, "optB88-vdW": 0.04, "RPBE": 0.04}, {"member": "Rh(111)", "rev-vdW-DF2": 0.29, "r²SCAN+rVV10": 0.31, "optB88-vdW": 0.27, "RPBE": 0.26}, {"member": "Rh(211)", "note": "On PET-MAD the molecule broke as it landed in 28 of 112 tries, so it probably also has a faster way to split than this one.", "rev-vdW-DF2": 0.04, "r²SCAN+rVV10": 0.05, "optB88-vdW": 0.01, "RPBE": 0.01}, {"member": "RhAl(110)", "note": "On PET-MAD the molecule broke as it landed in 31 of 112 tries, so it probably also has a faster way to split than this one.", "rev-vdW-DF2": 0.19, "r²SCAN+rVV10": 0.21, "optB88-vdW": 0.18, "RPBE": 0.19}], "agreement": {"margin": 0.05, "all methods but RPBE": {"on_each_member's_sign": {"agree": 3, "disagree": 0, "too_close_to_tell": 2}, "on_each_pair's_order": {"agree": 9, "disagree": 0, "too_close_to_tell": 1}}, "all methods": {"on_each_member's_sign": {"agree": 3, "disagree": 0, "too_close_to_tell": 2}, "on_each_pair's_order": {"agree": 7, "disagree": 2, "too_close_to_tell": 1}}, "r²SCAN+rVV10 against rev-vdW-DF2": {"on_each_member's_sign": {"agree": 3, "disagree": 0, "too_close_to_tell": 2}, "on_each_pair's_order": {"agree": 9, "disagree": 0, "too_close_to_tell": 1}, "mean_difference": 0.016, "mean_absolute_difference_as_percent_of_the_mean_size": 9.3, "mean_absolute_difference_in_changes_between_members_as_percent_of_their_mean_size": 9.3}, "optB88-vdW against rev-vdW-DF2": {"on_each_member's_sign": {"agree": 3, "disagree": 0, "too_close_to_tell": 2}, "on_each_pair's_order": {"agree": 9, "disagree": 0, "too_close_to_tell": 1}, "mean_difference": -0.034, "mean_absolute_difference_as_percent_of_the_mean_size": 15.7, "mean_absolute_difference_in_changes_between_members_as_percent_of_their_mean_size": 16.9}, "RPBE against rev-vdW-DF2": {"on_each_member's_sign": {"agree": 3, "disagree": 0, "too_close_to_tell": 2}, "on_each_pair's_order": {"agree": 7, "disagree": 2, "too_close_to_tell": 1}, "mean_difference": -0.09, "mean_absolute_difference_as_percent_of_the_mean_size": 41.7, "mean_absolute_difference_in_changes_between_members_as_percent_of_their_mean_size": 66.1}}}]}